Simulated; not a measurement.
{"formula": "Ca5In2Si2", "space_group": "Cmce", "property": "orbital make-up of the electronic states", "method": {"name": "r²SCAN, with Löwdin's projections of the states", "program": "our DFT code", "known_error": "In our tests on 61 crystals, our DFT code and VASP agreed within 0.05 eV on a centre and 1 point on a share nine times in ten, but another choice of orbitals often changes a share by 10 to 60% of itself, and typically moves a centre by 0.1 eV, or by 0.3 for an early metal's d and 0.7 for a metal's p."}, "notes": ["Our DFT code projects the states on free atoms' orbitals, made orthogonal by Löwdin's method, and our own script averages over energy, so counts and shares are approximate.", "A shell's centre is the mean energy of the middle 80% of its filled states, over all its element's atoms, and its marks are the means around their 10% and 90% points. Its count includes its share of the bonds, so a formally empty shell has one too.", "Energies are from the Fermi level, and states are counted down to −17 eV. A shell may have gaps between its marks, so its centre is a mean and needn't be a level. Weight in a distant band can pull a mark far out, and the centre too.", "Densities of states are of both spins, and are converged to about 5%, except beside narrow peaks and in dips. Those at the Fermi level are averaged over about 0.1 eV, so beside a steep edge they take in its tail.", "The rest of the states lies in shells that aren't named, such as most elements' outer s, or in no orbital, as between the atoms. Most metals' empty p shells aren't projected on, so their neighbours' counts and shares take in part of that weight.", "The empty d shell of Ca is projected on for the shares, and not for the counts.", "The d shell of Ca is wide enough to take in part of the neighbours' states, so its weight at the Fermi level can be too high.", "These states are calculated without spin–orbit coupling, which would split In 5p."], "values": {"filled_shells": {"In 5s": {"electrons_per_atom": 1.6, "centre_eV": -5.01, "lower_mark_eV": -6.1, "upper_mark_eV": -3.0}, "In 5p": {"electrons_per_atom": 2.7, "centre_eV": -0.97, "lower_mark_eV": -3.1, "upper_mark_eV": -0.2}, "Si 3p": {"electrons_per_atom": 4.0, "centre_eV": -1.61, "lower_mark_eV": -3.8, "upper_mark_eV": -0.2}}, "states_at_the_fermi_level_per_eV_per_atom": 0.63, "mean_states_per_eV_per_atom_in_ranges_from_the_fermi_level": {"−1.5 to 0 eV": 0.74, "−0.3 to 0 eV": 0.97, "0 to 0.3 eV": 0.37, "0 to 1.5 eV": 0.39}, "shares_at_the_fermi_level_percent": {"Ca 3d": 36, "In 5p": 30, "Si 3p": 28, "In 5s": 1, "the rest": 4}, "states_at_the_fermi_level_per_eV_per_atom_of_its_element": {"Ca 3d": 0.41, "In 5s": 0.026, "In 5p": 0.86, "Si 3p": 0.79}}, "structure": {"cell": {"a": 17.171, "b": 7.694, "c": 7.666}, "sites": [["Ca", "4a", 0, 0, 0], ["Ca", "16g", 0.1225, 0.1825, 0.3192], ["In", "8d", 0.2221, 0, 0], ["Si", "8f", 0, 0.1102, 0.6109]], "relaxed_in": "r²SCAN", "starting_structure": "a calculated one from the Alexandria database"}, "ground_state": {"method": "r²SCAN", "program": "our DFT code", "energy_above_hull_meV_per_atom": 75, "magnetic_order": "none"}, "notes_on_the_results": {"notes": ["Within 1.5 eV of the Fermi level the density of states, per eV and atom and averaged over about 0.1 eV, is highest (1.07) at −0.10 eV. It stays above half of that from −1.43 to +0.03 eV. Within 1.5 eV of the Fermi level it is lowest (0.11) at +0.85 eV."]}, "run_times": {"this_property": ["Our DFT code, r²SCAN single point with density of states, 2 runs (18 atoms, 5×5×5 k-mesh, 900-point k-mesh for the density of states): 55 to 67 s each on 16 vCPUs (AMD EPYC).", "Of these, the runs added for the analysis of the shells (methods run: r²SCAN) used 15 vCPU-minutes.", "Of these, the runs added for the analysis of the Fermi level (methods run: r²SCAN) used 18 vCPU-minutes.", "A calculation may also rest on runs that weren't added for it."]}}